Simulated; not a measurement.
{"formula": "BaSrMnCu2As2O2", "space_group": "I4mm", "property": "orbital make-up of the electronic states", "method": {"name": "r²SCAN, with Löwdin's projections of the states", "program": "our DFT code", "known_error": "In our tests on 61 crystals, our DFT code and VASP agreed within 0.05 eV on a centre and 1 point on a share nine times in ten, but another choice of orbitals often changes a share by 10 to 60% of itself, and typically moves a centre by 0.1 eV, or by 0.3 for an early metal's d and 0.7 for a metal's p."}, "notes": ["Our DFT code projects the states on free atoms' orbitals, made orthogonal by Löwdin's method, and our own script averages over energy, so counts and shares are approximate.", "A shell's centre is the mean energy of the middle 80% of its filled states, over all its element's atoms, and its marks are the means around their 10% and 90% points. Its count includes its share of the bonds, so a formally empty shell has one too.", "What a shell has below the lowest energy that is counted, as in the 2s bands of N, O and F, is left out, so its count can be short.", "Energies are from the Fermi level, and states are counted down to −12 eV, or −17 for Ba 5p and As 4s. A shell may have gaps between its marks, so its centre is a mean and needn't be a level. Weight in a distant band can pull a mark far out, and the centre too.", "Densities of states are of both spins, and are converged to about 5%, except beside narrow peaks and in dips. Those at the Fermi level are averaged over about 0.1 eV, so beside a steep edge they take in its tail.", "The rest of the states lies in shells that aren't named, such as most elements' outer s, or in no orbital, as between the atoms. Most metals' empty p shells aren't projected on, so their neighbours' counts and shares take in part of that weight.", "The empty d shells of Ba and Sr are projected on for the shares, and not for the counts.", "The d shells of Ba and Sr are wide enough to take in part of the neighbours' states, so their weight at the Fermi level can be too high.", "These states are calculated without spin–orbit coupling, which would split Ba 5p.", "The remaining notes are on the crystal's structure and ground state.", "r²SCAN can give a metal moments that are too large, or that the real one lacks, and can choose the wrong order."], "values": {"filled_shells": {"Ba 5p": {"electrons_per_atom": 5.9, "centre_eV": -12.99, "lower_mark_eV": -13.4, "upper_mark_eV": -11.6}, "Mn 3d": {"electrons_per_atom": 5.2, "centre_eV": -3.57, "lower_mark_eV": -5.6, "upper_mark_eV": -1.5}, "Cu 3d": {"electrons_per_atom": 9.7, "centre_eV": -3.0, "lower_mark_eV": -4.1, "upper_mark_eV": -1.6}, "As 4s": {"electrons_per_atom": 1.7, "centre_eV": -11.0, "lower_mark_eV": -12.1, "upper_mark_eV": -6.9}, "As 4p": {"electrons_per_atom": 4.4, "centre_eV": -2.88, "lower_mark_eV": -5.1, "upper_mark_eV": -0.5}, "O 2p": {"electrons_per_atom": 5.2, "centre_eV": -4.08, "lower_mark_eV": -5.8, "upper_mark_eV": -2.4}}, "states_at_the_fermi_level_per_eV_per_atom": 0.29, "mean_states_per_eV_per_atom_in_ranges_from_the_fermi_level": {"−1.5 to 0 eV": 0.42, "−0.3 to 0 eV": 0.29, "0 to 0.3 eV": 0.34, "0 to 1.5 eV": 0.15}, "shares_at_the_fermi_level_percent": {"As 4p": 50, "Cu 3d": 21, "Ba 5d": 7, "Mn 3d": 7, "O 2p": 5, "Sr 4d": 4, "As 4s": 1, "the rest": 6}, "states_at_the_fermi_level_per_eV_per_atom_of_its_element": {"Ba 5d": 0.17, "Sr 4d": 0.12, "Mn 3d": 0.17, "Cu 3d": 0.27, "As 4s": 0.016, "As 4p": 0.65, "O 2p": 0.063}}, "structure": {"cell": {"a": 4.087, "c": 18.582}, "sites": [["Ba", "2a", 0, 0, 0], ["Sr", "2a", 0, 0, 0.1901], ["Mn", "2a", 0, 0, 0.6081], ["Cu", "4b", 0, 0.5, 0.338], ["As", "2a", 0, 0, 0.4098], ["As", "2a", 0, 0, 0.7648], ["O", "4b", 0, 0.5, 0.1028]], "relaxed_in": "r²SCAN", "starting_structure": "a calculated one from the Open Quantum Materials Database"}, "ground_state": {"method": "r²SCAN", "program": "our DFT code", "energy_above_hull_meV_per_atom": 15, "magnetic_order": "ferromagnetic"}, "notes_on_the_results": {"notes": ["Within 1.5 eV of the Fermi level the density of states, per eV and atom and averaged over about 0.1 eV, is highest (0.55) at −0.85 eV. Within 1.5 eV of the Fermi level it is lowest (0.022) at +1.25 eV."]}, "run_times": {"this_property": ["Our DFT code, r²SCAN single point with density of states, 2 runs (9 atoms, 9×9×9 k-mesh, 17×17×17 k-mesh for the density of states, spin-polarised): 1.8 to 2.1 min each on 16 vCPUs (AMD EPYC).", "Of these, the runs added for the analysis of the shells (methods run: r²SCAN) used 28 vCPU-minutes.", "Of these, the runs added for the analysis of the Fermi level (methods run: r²SCAN) used 34 vCPU-minutes.", "A calculation may also rest on runs that weren't added for it."]}}